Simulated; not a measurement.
{"formula": "Ba2CaMoO6", "space_group": "Fm-3m", "property": "band gap", "method": {"name": "HSE06, without phonons or spin–orbit coupling, but for the values that name the coupling", "program": "dft", "known_error": "In our tests on 25 oxides of early transition metals to which it gave 2 to 4 eV, HSE06 missed the measured gap, mostly an edge of absorption, by 0.4 eV on average, and was usually too wide."}, "structure": {"cell": {"a": 8.391}, "sites": [["Ba", "8c", 0.25, 0.25, 0.25], ["Ca", "4a", 0, 0, 0], ["Mo", "4b", 0.5, 0.5, 0.5], ["O", "24e", 0.2712, 0, 0]], "relaxed_in": "r²SCAN", "starting_structure": "a measured one from the Crystallography Open Database"}, "values": {"band_gap_eV": 3.46, "gap_type": "indirect", "valence_top_at": "Γ", "conduction_bottom_at": "X", "least_direct_gap_eV": 3.51, "least_direct_gap_at": "X", "band_gap_with_spin_orbit_eV": 3.46}, "ground_state": {"method": "r²SCAN", "program": "dft", "energy_above_hull_meV_per_atom": 0, "band_gap_eV": 2.5, "magnetic_order": "none"}, "notes_on_the_results": {"notes": ["Spin–orbit coupling doesn't change the gap in r²SCAN on this structure, and so is taken not to change HSE06's."]}, "run_times": {"this_property": ["HSE06 single point (10 atoms, 4×4×4 k-mesh): 11 s on 16 vCPUs (AMD EPYC).", "r²SCAN+SOC single point with band energies (10 atoms, 4×4×4 k-mesh, with a search for the band edges): 27 s on 16 vCPUs (AMD EPYC).", "Together these used 10 vCPU-minutes.", "Of these, the runs added for a study of the band edges with spin–orbit coupling used 7.2 vCPU-minutes."]}}